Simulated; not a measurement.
{"formula": "Rh5Ga2As", "space_group": "Pbam", "property": "Bader charges", "method": {"name": "r²SCAN, with Bader's analysis of the density", "program": "our DFT code", "known_error": "In our tests on over 100 crystals, our DFT code's and VASP's mean charges of an element differed by 0.01 e in the median, and by about 0.3 e at most, in perchlorates, where our DFT code's match a calculation with all the electrons."}, "notes": ["A Bader charge is not an oxidation state: in a salt it's usually smaller, and in an alloy it also counts how the atoms share the space.", "Our own script averages the atoms' charges, and gives any maximum of the density on a bond between two like atoms of a non-metal or metalloid to those atoms.", "Electrons between the atoms, as in an electride, count as an atom's unless the density has a maximum there."], "values": {"mean_charges_e": {"Rh": -0.32, "Ga": 0.68, "As": 0.22}, "mean_basin_volumes_Å3": {"Rh": 15.4, "Ga": 10.9, "As": 12.8}}, "structure": {"cell": {"a": 5.455, "b": 10.184, "c": 4.015}, "sites": [["Rh", "2a", 0, 0, 0], ["Rh", "4g", 0.1374, 0.2761, 0], ["Rh", "4h", 0.1673, 0.6033, 0.5], ["Ga", "4h", 0.1122, 0.8501, 0.5], ["As", "2c", 0, 0.5, 0]], "relaxed_in": "r²SCAN", "starting_structure": "a calculated one from the Materials Project"}, "ground_state": {"method": "r²SCAN", "program": "our DFT code", "energy_above_hull_meV_per_atom": 12, "magnetic_order": "none"}, "run_times": {"this_property": ["Our DFT code, r²SCAN single point with Bader charges (16 atoms, 400 k-points): 19 s on 16 vCPUs (AMD EPYC)."]}}